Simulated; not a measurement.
{"formula": "NiPtAu2", "space_group": "P4mm", "property": "magnetic ground state among collinear orders", "method": {"name": "r²SCAN", "program": "dft", "known_error": "On metals of V to Ni other than oxides and halides in our tests, it told rightly whether a magnet has a net moment or is an antiferromagnet in 82 of 96, made strong magnets' net moments 14% too large on average, and gave moments to 13 of 22 that have no magnetic order. Its competing phases and elements may have used any of our builds. Put on one zero, their energies agreed within 0.13 meV per atom in nine of ten, but about one magnetic run in fifty ended in another state."}, "notes": ["The moments are spins alone, and a site's is that within a sphere whose radius is about 0.4 of its atom's shortest bond.", "The values with spin–orbit coupling rest on a further run, with no atom moved and the spins started along c. All the others leave it out.", "Plain r²SCAN's moments in the antiferromagnetic metals that we tested were about right where the measured ones are large, but 1 to 2 μB too high where those are about 2 μB or less. Plain r²SCAN also gives moments, small or large, to many metals that have no magnetic order."], "caution": "Some of these results are doubtful; see the notes after them.", "values": {"magnetic_order": "antiferromagnetic", "kind_of_order_is_decided_in_this_method": false, "net_moment_μB_per_formula_unit": 0.0, "site_moments_μB": {"Ni": [0.95, -0.95], "Pt": [0.29, -0.29]}, "with_spin_orbit": {"sizes_of_spin_moments_μB": {"Ni": 0.92, "Pt": 0.29}}, "without_it_on_the_same_k_points": {"sizes_of_spin_moments_μB": {"Ni": 0.96, "Pt": 0.31}}, "list_of_orders": [{"order": "the ground state's order (spins opposed in none of the Ni–Ni pairs at 2.82 Å and all at 7.71 Å)", "energy_meV_per_magnetic_atom": -0.7}, {"order": "parallel spins", "energy_meV_per_magnetic_atom": 0}, {"order": "spins opposed in none of the Ni–Ni pairs at 2.82 Å and half at 7.71 Å", "energy_meV_per_magnetic_atom": 1.9}, {"order": "spins opposed in 1/4 of the Ni–Ni pairs at 2.82 Å and none at 7.71 Å", "energy_meV_per_magnetic_atom": 13.9}, {"order": "spins opposed in all of the Ni–Ni pairs at 2.82 Å and all at 7.71 Å", "energy_meV_per_magnetic_atom": 43}]}, "structure": {"cell": {"a": 2.818, "c": 7.71}, "sites": [["Ni", "1a", 0, 0, 0], ["Pt", "1b", 0.5, 0.5, 0.2095], ["Au", "1a", 0, 0, 0.4823], ["Au", "1b", 0.5, 0.5, 0.7669]], "relaxed_in": "r²SCAN", "starting_structure": "a calculated one from the Alexandria database"}, "ground_state": {"method": "r²SCAN", "program": "dft", "energy_above_hull_meV_per_atom": 69}, "notes_on_the_results": {"notes": ["By their coarse meshes of k-points, the list's energies can be several meV off.", "The magnetic order is undecided, since the lowest states are too close to rank with confidence. One of them has a net moment of 1.2 μB per formula unit, and the values are for another. Spins are parallel out to 6.30 Å, and opposed in all of the Ni–Ni pairs at 7.71 Å and in none at 7.97 Å. The spins form alternating (001) layers, 7.7 Å apart.", "This is the lowest state found from 13 collinear starts. The list's distances and energies, per Ni, are from rougher runs with fewer k-points, on the structure relaxed from parallel spins. With the full k-points, and relaxed only where that promised a gain, this state lies 3.9 meV per Ni below parallel spins. Relaxing this order promised next to no gain, so its structure is the one to which the parallel start relaxed. The list leaves out further states, from +18.9 up."]}}